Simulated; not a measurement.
{"formula": "In2Te2Se", "space_group": "I4_1md", "property": "lattice thermal conductivity", "of": {"temperature_K": 300}, "method": {"name": "harmonic phonons by finite displacements in r²SCAN+rVV10", "program": "Our DFT code for the forces and phonopy 4.13 for the interpolation, with our own scripts for the force constants and sums", "known_error": "In our tests of r²SCAN, 11 of 136 crystals with a measured structure had an imaginary mode, and in 7 crystals whose lowest mode was at 20i to 73i cm⁻¹, VASP's lay within 9 cm⁻¹ of it."}, "notes": ["Wavevectors q are in the reciprocal axes of the conventional cell.", "The values leave out spin–orbit coupling.", "The remaining notes are on the crystal's structure and ground state.", "The gap in r²SCAN+rVV10 is typically 20 to 30% too narrow, by our tests.", "With spin–orbit coupling a gap in r²SCAN+rVV10 is usually too narrow, so it needn't be nearer the real one than the gap without."], "values": {"conductivity_W_per_m_K": null}, "structure": {"cell": {"a": 7.917, "c": 12.769}, "sites": [["In", "8b", 0, 0.2413, 0], ["Te", "8b", 0, 0.2371, 0.2191], ["Se", "4a", 0, 0, 0.6315]], "relaxed_in": "r²SCAN+rVV10", "starting_structure": "a calculated one from the Alexandria database"}, "ground_state": {"method": "r²SCAN+rVV10", "program": "our DFT code", "energy_above_hull_meV_per_atom": 83, "magnetic_order": "none"}, "notes_on_the_results": {"notes": ["No conductivity was calculated, since the Boltzmann equation needs every phonon to be real.", "There are imaginary modes at 1 of the 4 wavevectors that were calculated. The lowest calculated mode is 10i cm⁻¹ at q = (1/2, 0, 1/2). It has 40% of its kinetic energy on Te, 30% on Se and 30% on In, and moves the atoms mostly perpendicular to c. Se moves furthest. So the crystal would probably distort at 0 K, unless zero-point motion prevents it. Heat can make such a structure stable, which harmonic phonons can't show."]}, "run_times": {"this_property": ["Our DFT code, r²SCAN+rVV10 single point (10 atoms, 4×4×4 k-mesh): 27 s on 4 vCPUs (AMD EPYC).", "Our DFT code, r²SCAN+rVV10 single point, 41 runs: from 11 s (10 atoms, 4×4×4 k-mesh) to 38 s (20 atoms, 32 k-points) on 16 vCPUs, summing to 19 min.", "Our DFT code, r²SCAN DFPT permittivity and Born charges with their ground state (10 atoms, 75 k-points, further k-points of its own for the field's response): 55 s on 16 vCPUs (AMD EPYC).", "phonopy, phonon spectrum and thermal properties from given force constants (10 atoms): 4 s on 4 vCPUs (AMD EPYC).", "phonopy, phonon density of states from given force constants (10 atoms): 3 s on 4 vCPUs (AMD EPYC).", "Together these used 5.3 vCPU-hours."]}}